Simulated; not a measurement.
{"series": "CF2C(O)CHC(CF3)O*, on the clean faces of conductors", "what_changes": "the face", "about": "These values are gathered from the members' own records, and the series may have further members that aren't given here. A pair of members is compared in the methods that have both. The methods disagree on it if two put it in opposite orders, each by more than any stated margin, and it's otherwise too close to tell if one is within that margin. Signs are counted likewise. A percentage is null where the mean size is within the margin. Agreement between methods doesn't show that they're right.", "quantities": [{"quantity": "the energy of 2 H2O(g) + 5 CH4(g) + 5 HF(g) → CF2C(O)CHC(CF3)O* + 14 H2(g), in eV", "methods_and_checks": ["Plane-wave PAW DFT. rev-vdW-DF2 made the structures and vibrations, from starts that learned potentials proposed, and r²SCAN+rVV10, optB88-vdW and RPBE are single points on those structures. optB88-vdW is close kin to rev-vdW-DF2, so their agreement shows little, and RPBE has no dispersion, so it binds large fragments too weakly. A star marks what is adsorbed. Each fragment is alone in its cell on a clean face, where a film that grows is crowded and rough. Energies are electronic, with no zero-point energy unless they say so. Against 9 binding energies of H, O and small molecules on Ru, Rh and Ir, derived from measurements, the mean absolute error was 0.33 eV (29% of the mean size) in rev-vdW-DF2, 0.49 (43%) in r²SCAN+rVV10, 0.33 (29%) in optB88-vdW and 0.29 (25%) in RPBE. In rev-vdW-DF2, all of them were too strong. RPBE's error is mostly that of NH₃ and two alkanes, which it binds too weakly or not at all. In rev-vdW-DF2, 7 differences between them of over 0.2 eV (0.61 on average) were 25% off, and 100% had the right sign. So rev-vdW-DF2 missed our pass mark (0.2 eV and 25%, with differences under 50% off and 85% right in sign). Trends between faces are barely tested. No measured case had a halogen, a precursor or a large ligand, or was on Mo or a compound."], "members": [{"member": "Cu(111)", "rev-vdW-DF2": 9.69, "r²SCAN+rVV10": 10.01, "optB88-vdW": 9.32, "RPBE": 12.66}, {"member": "Ru(0001)", "rev-vdW-DF2": 7.57, "r²SCAN+rVV10": 7.9, "optB88-vdW": 7.32, "RPBE": 10.92}, {"member": "η₂-CuAl(001)", "note": "In DFT 1 of its 4 starts didn't stay whole, and the lowest of those became CF3C(O)CHC(CF)O* + F*, so this minimum may be a high and short-lived one, whose energy is no guide to how strongly the face binds it.", "rev-vdW-DF2": 6.74, "r²SCAN+rVV10": 7.46, "optB88-vdW": 6.21, "RPBE": 9.36}, {"member": "θ-CuAl₂(001)", "rev-vdW-DF2": 6.24, "r²SCAN+rVV10": 6.95, "optB88-vdW": 5.72, "RPBE": 9.18}, {"member": "θ-CuAl₂(101)", "rev-vdW-DF2": 7.86, "r²SCAN+rVV10": 8.59, "optB88-vdW": 7.38, "RPBE": 10.46}], "agreement": {"margin": 0.05, "all methods but RPBE": {"on_each_member's_sign": {"agree": 5, "disagree": 0}, "on_each_pair's_order": {"agree": 10, "disagree": 0}}, "all methods": {"on_each_member's_sign": {"agree": 5, "disagree": 0}, "on_each_pair's_order": {"agree": 9, "disagree": 1}}, "r²SCAN+rVV10 against rev-vdW-DF2": {"on_each_member's_sign": {"agree": 5, "disagree": 0}, "on_each_pair's_order": {"agree": 10, "disagree": 0}, "mean_difference": 0.562, "mean_absolute_difference_as_percent_of_the_mean_size": 7.4, "mean_absolute_difference_in_changes_between_members_as_percent_of_their_mean_size": 15.1}, "optB88-vdW against rev-vdW-DF2": {"on_each_member's_sign": {"agree": 5, "disagree": 0}, "on_each_pair's_order": {"agree": 10, "disagree": 0}, "mean_difference": -0.43, "mean_absolute_difference_as_percent_of_the_mean_size": 5.6, "mean_absolute_difference_in_changes_between_members_as_percent_of_their_mean_size": 8.9}, "RPBE against rev-vdW-DF2": {"on_each_member's_sign": {"agree": 5, "disagree": 0}, "on_each_pair's_order": {"agree": 9, "disagree": 1}, "mean_difference": 2.9, "mean_absolute_difference_as_percent_of_the_mean_size": 38.0, "mean_absolute_difference_in_changes_between_members_as_percent_of_their_mean_size": 23.1}}}]}